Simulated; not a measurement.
{"step": "AlH(CH3)2* → Al(CH3)2* + H*", "covered_by": "PF3*, 3 in the cell, or 2.9 a nm²", "face": "IrAl(110)", "about": "Part of a network of reactions for the thermal atomic layer deposition of IrAl on itself. The slab was cut from the crystal at rev-vdW-DF2's lattice (a = 3.006 Å), and is 6.5 Å thick, with its lowest 50% of atoms held and Al and Ir outermost. In rev-vdW-DF2 it had the lowest surface energy, by only 1 to 3%, of 8 endings of 5 low-index faces that aren't polar, each in its smallest cell, at chemical potentials midway between those of the film's equilibria with its two neighbouring solids. In rev-vdW-DF2's tests of this slab with Cl, CO and an adatom, a finer k-mesh than the energies' moved an energy of adsorption by up to 0.04 eV (2.2%), a wider cell (where the site was the same) by 0.02 eV (1.0%), and more held layers by 0.08 eV (4.1%), where the percentages are of those energies' mean size.", "method": "Plane-wave PAW DFT in our DFT code. rev-vdW-DF2 made the structures and vibrations, from starts that learned potentials proposed, and r²SCAN+rVV10, optB88-vdW and RPBE are single points on those structures. optB88-vdW is close kin to rev-vdW-DF2, so their agreement shows little. RPBE has no dispersion, so it binds large fragments too weakly, to the slab and to each other. A star marks what is adsorbed. Energies are electronic, with no zero-point energy unless they say so. PET-MAD ran with D3 dispersion. The slab is Al32Ir32, with its lowest 32 atoms held, in a cell of 1.02 nm² by 25 Å, with a dipole correction. Its k-mesh is 2×2 shifted for structures and 3×3 for energies, which are extrapolated from a Gaussian smearing of 0.2 eV. Each energy had a search for lower electronic states. rev-vdW-DF2's also tested for a magnet, and the other methods have spin only where it found one. In a bond or a structure the slab's atoms are marked (s) and the layer's (l), and z is from the slab's highest atom under the layer alone. Atoms count as bonded within 1.22 times the sum of their covalent radii plus 0.1 Å, and hollows of different stacking aren't told apart. Wavenumbers are with the slab held still, so by the reduced mass the stretch of a bond to one of its atoms is too low, by up to about half where that atom is much the lighter. The layer is held still too, so the stretch of a heavy atom's bond to one of its light atoms can be several times too low. The layer's copies are spectators, and whatever the equation names is added to them. Every structure has that same count, which stay whole on the slab but are arranged anew, and its energy is taken against the layer alone, as its own search arranged it, which needn't be the lowest way. What is added can squeeze the spectators into the rest of a small cell, which can cost more than on a wide face at this coverage. Only a metal atom that is added, bare or in a complex, may bond to spectators, and not if one of its ligands is their like. Any other bond to one counts as another species, and so as another step. Whether such a layer would form, or last at a process's temperature, isn't tested here. Each reactant and product is at its lowest found, in a cell of its own with the whole layer. But AlH(CH3)2* was sought by landing the free molecule, so a lower form may lie behind a barrier. A path may pass through such a form, and the values still count from the given one.", "the_layer_alone_in_rev-vdW-DF2": {"copies_by_their_bonds": {"P to 1 Ir": 3}}, "search": "The learned potential PET-MAD began 18 scans and 40 guesses with the bonds half made, tried tops in 64 further arrangements of the spectators, and refined the lowest. A further search put DFT's top on the clean face among the spectators. Another search began from a low pose of AlH(CH3)2* that DFT had relaxed, and DFT also tried pulling that apart. DFT tried only the lowest few paths, and a lower one may exist. Moves between sites, of the spectators too, are taken to be faster than the step.", "known_errors": ["Against 15 barriers of small molecules on Ru, Rh, Ir and NiAl, derived from measurements (three are those of functionals that match molecular beams, one of them RPBE), the mean absolute error was 0.41 eV (46% of the mean size) in rev-vdW-DF2, 0.50 (55%) in r²SCAN+rVV10, 0.35 (39%) in optB88-vdW and 0.16 (18%) in RPBE. On average rev-vdW-DF2 put the 7 from the gas 0.56 eV (77%) too low, the 5 splittings on the surface 0.29 eV (31%) too low and the 3 recombinations 0.28 eV (22%) too high. In rev-vdW-DF2, 29 differences between them of over 0.2 eV (0.87 on average) were 58% off, and 86% had the right sign. So rev-vdW-DF2 missed our pass mark (0.2 eV and 25%, with differences under 50% off and 85% right in sign). RPBE met it. Trends between faces are barely tested. No measured case had a halogen, a precursor or a large ligand, or was on Mo or a silicide.", "In all 26 whole reactions that were checked against tabulated enthalpies (of metal halides, carbonyls and RuO₄), all four methods put the way from the gaseous precursor to the film too far uphill, by a mean 1.6 to 1.9 eV a molecule (47% to 57% of the mean size). Their spread doesn't show this error, and how it's shared among the steps is unknown.", "That check is of clean faces. Among spectators only two values were checked, water's binding among O on Ru and CO's barrier to burning among O on Rh (with 0.44 of a layer, against the measured 0.5), and the mean absolute error was 0.18 eV (20% of the mean size) in rev-vdW-DF2, 0.33 (37%) in r²SCAN+rVV10, 0.18 (21%) in optB88-vdW and 0.27 (30%) in RPBE. These are too few for a pass.", "A lower arrangement may exist. A fragment that is no step's reactant has seldom had such a start.", "Of 161 random states and tops on covered faces, a search twice as long from another seed found one lower by over 0.1 eV for 29 (18%), by 1.12 eV at most, and only a higher one for 25. It found one for 1 of the 2 that had none.", "In 14 random cases with no spin in the narrower cells, VASP's r²SCAN+rVV10 gave the saddles' heights over their two ends within 0.008 eV of this program's on average (1.0% of their mean size), and 0.04 eV at worst."], "outcome": "On the lowest proposed path DFT found no saddle, and its start relaxed straight to the products. The top is no stationary point: DFT relaxed it with its reacting coordinates held where PET-MAD's path was highest, and with springs on any other bond within the adsorbate that was about to part.", "top_above_the_reactants_eV": {"covered": {"rev-vdW-DF2": 0.16, "r²SCAN+rVV10": 0.12, "optB88-vdW": 0.14, "RPBE": 0.29, "range": "0.17 eV, 96% of their mean size (0.04 eV without RPBE)"}, "clean": {"rev-vdW-DF2": 0.31, "r²SCAN+rVV10": 0.34, "optB88-vdW": 0.33, "RPBE": 0.31}}, "top_above_the_free_molecule_eV": {"covered": {"rev-vdW-DF2": -2.49, "r²SCAN+rVV10": -2.96, "optB88-vdW": -2.49, "RPBE": -1.26, "range": "1.70 eV, 74% of their mean size (0.47 eV without RPBE)", "signs": "agree"}, "clean": {"rev-vdW-DF2": -2.55, "r²SCAN+rVV10": -2.89, "optB88-vdW": -2.45, "RPBE": -1.82}}, "top_above_the_products_eV": {"covered": {"rev-vdW-DF2": 0.4, "r²SCAN+rVV10": 0.39, "optB88-vdW": 0.28, "RPBE": 0.52, "range": "0.24 eV, 60% of their mean size (0.12 eV without RPBE)"}, "clean": {"rev-vdW-DF2": 0.34, "r²SCAN+rVV10": 0.45, "optB88-vdW": 0.27, "RPBE": 0.25}}, "reaction_energy_eV": {"covered": {"rev-vdW-DF2": -0.23, "r²SCAN+rVV10": -0.27, "optB88-vdW": -0.14, "RPBE": -0.22, "range": "0.13 eV, 60% of their mean size (0.13 eV without RPBE)", "signs": "agree"}, "clean": {"rev-vdW-DF2": -0.04, "r²SCAN+rVV10": -0.11, "optB88-vdW": 0.06, "RPBE": 0.06}}, "entrance": "PET-MAD pressed the molecule through the layer onto the slab and lifted it off in several ways, and DFT relaxed only the highest point of the lowest one or two, with the height of its centre held and springs that keep its bonds from stretching far, which can raise it. A point whose layer then moved by over 0.8 Å is passed over, so the easiest way in may be lower. It lay 3.3 Å from the slab, and at -0.31 eV against the free molecule in rev-vdW-DF2. So no clear barrier over the gas was seen, but the potential may hide one further in. The layer moved by up to 0.7 Å in that relaxation, so a point further in may lie higher.", "rates": {"about": "By transition-state theory, at kT/h over the highest in free energy of the top and the two sides, with no tunnelling, diffusion or count of equivalent paths. Where two fragments meet, a constant is per site, and is to be multiplied by both coverages. The adsorbate's atoms vibrate harmonically on a rigid slab, with imaginary modes and those under 50 cm⁻¹ raised to that, which understates the entropy of what is loosely bound. They leave out the layer's own vibrations and the entropy of its arrangements.", "°C": [200, 300, 400], "forward": {"rev-vdW-DF2_zero_point_change_to_the_top_eV": -0.01, "rev-vdW-DF2_prefactor_over_the_top_at_300_°C_per_s": "2.4e+12", "log10_rate_constant_per_s": {"rev-vdW-DF2": [10.8, 11.1, 11.3], "r²SCAN+rVV10": [11.2, 11.4, 11.6], "optB88-vdW": [10.9, 11.2, 11.4], "RPBE": [9.4, 9.9, 10.3], "range": [1.8, 1.5, 1.3], "range_without_RPBE": [0.4, 0.3, 0.3]}}, "backward": {"rev-vdW-DF2_zero_point_change_to_the_top_eV": -0.03, "rev-vdW-DF2_prefactor_over_the_top_at_300_°C_per_s": "2.1e+12", "log10_rate_constant_per_s": {"rev-vdW-DF2": [8.4, 9.1, 9.6], "r²SCAN+rVV10": [8.5, 9.2, 9.6], "optB88-vdW": [9.6, 10.1, 10.5], "RPBE": [7.1, 8.0, 8.7], "range": [2.5, 2.1, 1.8], "range_without_RPBE": [1.2, 1.0, 0.9]}}, "from_the_gas": {"about": "Of an ideal gas that is trapped at every collision, and then either leaves or takes this step, on 15 sites a nm². It assumes a free way to where the path begins, which may be a ready hole in the layer, so the real chance may be orders of magnitude lower.", "collisions_per_site_and_s_at_10_Pa": [11000.0, 9600.0, 8900.0], "log10_chance_per_collision_if_the_way_in_is_free": {"rev-vdW-DF2": [0.0, 0.0, 0.0], "r²SCAN+rVV10": [0.0, 0.0, 0.0], "optB88-vdW": [0.0, 0.0, 0.0], "RPBE": [0.0, 0.0, 0.0], "range": [0.0, 0.0, 0.0], "range_without_RPBE": [0.0, 0.0, 0.0]}}}, "in_rev-vdW-DF2": {"apart": {"AlH(CH3)2*": "Al to 2 Al and 2 Ir; H to 1 Ir", "Al(CH3)2*": "Al to 2 Al and 2 Ir; C to 1 Ir", "H*": "H to 1 Ir"}, "along_the_path": {"top": {"eV_against_the_top_on_the_structures_mesh": 0.0, "parting_Al1–H10_Å": 3.26, "bonded": "Al to 1 Ir; H to 1 Ir"}, "after": {"eV_against_the_top_on_the_structures_mesh": -0.1, "parting_Al1–H10_Å": 2.18, "bonded": "Al to 2 Al and 2 Ir; H to 1 Ir"}}, "at_the_top": {"bonds_to_the_slab_Å": {"Al1–Ir(s)": [2.5], "H10–Ir(s)": [1.65]}, "own_bonds_Å": {"Al1–C2": 1.97, "Al1–C6": 1.97}, "bader_charge_e": 0.53, "bader_charges_e": {"Al1": 2.15, "C2": -0.72, "C6": -0.71}, "work_function_eV": {"the_layer_alone": 5.23, "with_it": 5.15}, "wavenumbers_cm-1": "84 88 114 142 148 158 210 240 246 386 481 559 574 586 635 669 717 1166 1173 1390 1398 1407 1420 1912 2926 2927 2988 2990 3043 3044", "to_the_nearest_spectators_Å": ["H9–F(l) 2.39", "H4–F(l) 2.39", "Al1–F(l) 2.66"], "structure_Å": "Al1 0.00 0.00 2.32; C2 1.19 -1.14 3.40; H3 1.52 -0.55 4.28; H4 2.09 -1.53 2.92; H5 0.61 -1.99 3.79; C6 -1.49 0.68 3.41; H7 -1.07 1.18 4.30; H8 -2.09 -0.17 3.78; H9 -2.17 1.40 2.93; H10 -2.35 -2.00 1.28; Ir(s) 0.21 0.38 -0.13; Ir(s) -1.54 -2.14 -0.15; F(l) -4.55 1.49 3.02; F(l) 2.81 -3.80 3.05; F(l) 1.43 2.10 3.11"}}, "notes": ["On the clean face, the Al–H distance is already 2.11 Å in the minimum before the saddle, which is past what counts as a bond. "], "doubts": ["Some of these results are doubtful; see the notes after them."], "notes_on_the_results": {"doubts": ["AlH(CH3)2* on the clean face is 0.72 eV higher in rev-vdW-DF2 in the lowest pose found with no bond past the usual limit.", "On PET-MAD 61 of 112 starts of AlH(CH3)2* on the clean face broke up, so it may split as it lands. Its state is only the lowest that stayed whole.", "Al(CH3)2* is 0.16 eV higher in rev-vdW-DF2 in the lowest pose found with no bond past the usual limit.", "Another path has a saddle in rev-vdW-DF2, at +0.44 eV from this top."]}, "run_times": ["a search for a fragment's layers with the learned potential PET-MAD (96 atoms): 1,671 s on 16 vCPUs (AMD EPYC).", "anneals by molecular dynamics, and relaxations with a learned potential, and not DFT (76 atoms): 103 s on one shared H100.", "relaxations with a learned potential, and not DFT (76 atoms): 1 s on one shared H100.", "rev-vdW-DF2 relaxation of a slab in our DFT code, 5 runs (76 atoms): 43 to 62 s each on 16 vCPUs (AMD EPYC, Intel Xeon).", "rev-vdW-DF2 single point on a slab in our DFT code, with a search for lower electronic states, 4 runs (76 to 86 atoms): 69 to 295 s each on 16 vCPUs (AMD EPYC, Intel Xeon).", "a search for a fragment's poses with the learned potential PET-MAD (74 atoms): 542 s on 16 vCPUs (AMD EPYC).", "a search for a step's saddles with the learned potential PET-MAD, 4 runs (74 to 86 atoms): 601 to 1,491 s each on 16 vCPUs (Intel Xeon).", "a search for a fragment's poses among spectators with the learned potential PET-MAD (86 atoms): 674 s on 16 vCPUs (AMD EPYC).", "rev-vdW-DF2 search for a saddle and its ends in our DFT code, with the learned potential PET-MAD choosing the steps, 8 runs (86 atoms): 129 to 3,183 s each on 16 vCPUs (AMD EPYC, Intel Xeon).", "r²SCAN+rVV10 single point on a slab in our DFT code, with a search for lower electronic states, 2 runs (76 to 86 atoms): 160 to 322 s each on 16 vCPUs (Intel Xeon).", "optB88-vdW single point on a slab in our DFT code, with a search for lower electronic states, 2 runs (76 to 86 atoms): 57 to 94 s each on 16 vCPUs (Intel Xeon).", "RPBE single point on a slab in our DFT code, with a search for lower electronic states, 2 runs (76 to 86 atoms): 34 to 50 s each on 16 vCPUs (AMD EPYC, Intel Xeon).", "rev-vdW-DF2 force constants of an adsorbate by finite differences in our DFT code, 2 runs (86 atoms): 306 to 339 s each on 16 vCPUs (AMD EPYC)."]}